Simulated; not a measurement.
{"material": "amorphous SiO₂/largely crystalline HfO₂ with an oxide layer of 50% Ca and 50% Ta", "family": "dipole layers between amorphous silica and largely crystalline hafnia", "design": {"dopant": "Ta", "codopant": "Ca", "share": 50}, "added_cations_1e14_per_cm2": {"Ca": 3.63, "Ta": 3.63}, "method": "Learned potentials made this structure. NEP89 quenched the two films, and PET-MAD relaxed them, and then, with every mass set to 25 u, melted the middle of the stack at 5000 K, held it at 3200 K for 4.5 ps, cooled it to 1400 K in 9 ps and then to 100 K, and relaxed it. r²SCAN at 500 eV (PAW, Γ point, dipole correction) then relaxed it for up to 12 steps, towards 0.12 eV/Å. Atoms tagged 0 stayed where the potentials put them, and those tagged 2 moved as one body. The undoped stacks' and crystalline oxides' values were calculated beforehand in the DFT code, with the same PAW files. A threshold shift is the vacuum step of a blank, which is the same stack with a layer of HfO₂, less this stack's.", "check_against_measurements": "This method missed its check: for six elements, differences between mean shifts were 0.32 V off, where 0.25 was allowed and predicting no change gives 0.44. That supports a large change's direction, and not its size. The other quantities are unchecked. No measured shift was compared for Ca.", "limits": "There is no silicon channel, gate metal or fixed charge, and the layer was put at the interface by hand. The potentials have no explicit long-range electrostatics. PET-MAD's energies favour large dipoles more than r²SCAN's do, so it probably exaggerates differences between layers. The slab's free faces can set its gap. The melt's height is fixed by an assumed volume for each oxide, which the added thickness mostly repeats.", "note": "This is one small glass. Its step scatters from glass to glass by 0.6 to 1.2 V, depending on the layer, so only the mean of many is a prediction. A state's shares are as the DFT code divides it among the atoms, and another division would give other shares.", "zero_of_the_shifts": "The blank only adds HfO₂ to HfO₂, which should shift nothing, yet its vacuum step lies 0.26 ± 0.05 V from that of the stack with no layer, for an unknown cause. So the zero of these shifts is unsure by about that much, and those from the blank were mostly more negative than the measured ones.", "threshold_shift_of_all_cells_V": {"mean": -0.554, "standard_error": 0.076, "cells": 128, "mean_from_the_stack_with_no_layer": -0.289}, "r2SCAN": {"vacuum_step_hafnia_less_silica_eV": -1.113, "slab_gap_eV": 3.833, "highest_filled_state_shares": {"O": 0.95, "Si": 0.0, "Hf": 0.05, "Ta": 0.0, "Ca": 0.0}, "lowest_empty_state_shares": {"O": 0.36, "Si": 0.0, "Hf": 0.11, "Ta": 0.52, "Ca": 0.01}, "threshold_shift_V": -0.532, "largest_force_left_eV_per_angstrom": 0.104, "dopants": {"Ca": {"effective_coordination_number": 4.7, "oxygen_bond_angstrom": 2.341, "share_of_its_oxygens_on_Si": 0.57, "share_of_its_oxygens_on_Hf": 0.43}, "Ta": {"effective_coordination_number": 4.8, "oxygen_bond_angstrom": 1.935, "share_of_its_oxygens_on_Si": 0.0, "share_of_its_oxygens_on_Hf": 0.91}}, "Si_O_Si_bridges": 43, "oxygens_on_one_Si": 10, "O_O_bonds": 0}, "structure_from_the_learned_potentials": {"cell_angstrom": [10.5, 10.5, 29.0], "elements": "O O O O O O Si Si Si O O O Si O Si Si Si Si O O O O O Si O O O Si O O Si O O O Si O O O Si O O Si O O O O O Si Si O Si O O O O O Si O O Si O Si O Si Si Si O O Si O O O O Hf Hf O Hf Hf O O Hf O O O Hf O O O O O O O Hf O Hf O O O O O Hf Hf O O O Hf Hf Hf O Hf O Hf O O O Hf O Hf O O O O O Hf O O O O O Hf O O Hf O Hf O O O Hf O O Hf Hf O O O Ta O O O O O O O O Ca O Ta Ca O O Ta Ca Ca Ta O", "tags": "1100110000001101000110000111010110110110110000010000101110000101010101111222211212222121212221212122212221121111211212122121111222121111111122121111111111111111111111", "positions_angstrom": [[1.728, 4.624, 12.649], [2.936, 5.712, 10.418], [2.245, 6.961, 5.838], [9.739, 0.756, 5.051], [10.245, 2.062, 13.309], [7.409, 10.098, 9.893], [4.377, 3.445, 6.619], [8.325, 4.834, 6.399], [2.793, 5.748, 6.766], [3.972, 4.904, 5.987], [1.731, 2.239, 8.689], [9.006, 8.667, 5.379], [7.788, 9.644, 11.453], [0.666, 1.56, 10.97], [6.05, 4.673, 8.627], [9.775, 1.671, 11.843], [5.438, 9.182, 6.455], [8.047, 7.608, 6.176], [8.058, 1.578, 6.822], [2.822, 0.303, 9.9], [3.855, 8.119, 10.151], [2.16, 9.079, 7.588], [0.265, 2.458, 6.628], [9.608, 6.411, 8.41], [4.755, 3.789, 8.179], [7.012, 3.988, 9.726], [3.286, 6.524, 12.895], [3.601, 9.648, 10.696], [3.973, 8.956, 5.78], [8.254, 8.055, 11.298], [6.451, 1.424, 6.699], [7.961, 5.344, 11.835], [5.588, 4.856, 13.836], [10.213, 9.863, 7.258], [8.95, 6.602, 11.421], [8.905, 2.842, 11.109], [1.187, 9.284, 5.18], [5.464, 6.027, 9.392], [5.23, 3.503, 12.978], [9.506, 5.06, 7.512], [9.475, 6.11, 9.961], [3.073, 5.205, 11.94], [5.422, 9.258, 8.098], [1.712, 4.614, 7.238], [3.032, 2.526, 6.505], [6.487, 8.022, 6.049], [5.645, 2.652, 5.987], [3.938, 6.622, 9.531], [9.346, 2.083, 5.961], [3.34, 6.514, 8.078], [2.411, 8.58, 6.052], [6.914, 4.845, 7.246], [6.653, 9.605, 12.59], [8.411, 7.38, 7.785], [0.568, 9.972, 9.477], [9.0, 0.196, 11.894], [1.372, 0.93, 9.67], [0.404, 7.352, 8.181], [8.251, 6.157, 5.462], [1.647, 2.975, 7.26], [6.047, 0.08, 5.896], [2.628, 9.485, 13.81], [5.942, 1.275, 8.232], [7.643, 3.839, 11.215], [10.173, 9.781, 5.637], [5.977, 10.396, 9.17], [8.738, 3.546, 5.478], [5.056, 10.345, 10.508], [0.667, 8.96, 8.202], [6.602, 3.095, 12.207], [2.901, 9.449, 12.139], [4.193, 4.061, 11.848], [9.262, 4.176, 20.329], [2.259, 4.373, 22.417], [9.256, 4.367, 22.423], [0.507, 0.232, 22.125], [0.512, 6.956, 23.518], [6.842, 5.248, 15.28], [4.053, 9.15, 18.316], [7.51, 5.482, 22.138], [0.635, 8.286, 19.714], [7.51, 0.233, 22.132], [5.762, 5.813, 23.949], [0.492, 2.953, 21.934], [4.008, 1.704, 23.518], [4.276, 6.43, 18.94], [2.257, 0.564, 23.935], [8.971, 6.868, 17.079], [5.756, 3.001, 23.902], [9.565, 6.931, 19.845], [2.267, 8.256, 23.881], [4.026, 8.206, 21.93], [0.503, 1.705, 23.517], [0.569, 6.106, 15.344], [4.017, 6.958, 23.517], [3.653, 4.168, 17.934], [9.263, 8.254, 23.895], [1.215, 7.076, 17.978], [2.263, 5.817, 23.941], [2.251, 3.003, 23.884], [5.763, 9.618, 22.413], [2.29, 5.488, 18.836], [9.259, 0.558, 23.943], [4.012, 0.233, 22.123], [5.767, 8.255, 23.893], [7.28, 2.506, 19.865], [7.736, 7.985, 19.915], [5.762, 4.368, 22.426], [9.565, 1.511, 16.744], [5.68, 10.408, 18.268], [6.046, 3.884, 16.556], [5.738, 5.01, 18.308], [5.754, 0.558, 23.941], [9.315, 9.445, 20.227], [7.372, 1.619, 15.022], [7.506, 1.704, 23.525], [5.749, 8.804, 20.175], [9.258, 9.618, 22.416], [1.865, 0.33, 14.19], [9.265, 5.811, 23.947], [4.016, 2.954, 21.937], [1.673, 1.894, 18.626], [4.014, 5.48, 22.133], [9.164, 0.176, 18.302], [4.441, 1.206, 17.31], [7.313, 1.289, 17.882], [2.062, 4.188, 20.313], [9.25, 3.002, 23.901], [7.504, 2.951, 21.94], [2.261, 9.622, 22.41], [0.44, 4.486, 18.349], [0.509, 5.479, 22.132], [9.102, 5.381, 18.618], [2.323, 9.382, 20.274], [0.434, 2.997, 19.823], [2.23, 6.946, 20.225], [7.818, 3.812, 18.244], [5.979, 1.017, 19.917], [0.178, 7.741, 16.381], [5.902, 3.993, 20.062], [0.506, 8.204, 21.932], [7.515, 6.958, 23.524], [1.226, 6.44, 13.57], [7.516, 8.203, 21.935], [10.17, 6.736, 12.453], [9.319, 1.631, 19.662], [3.869, 8.14, 19.843], [1.52, 8.335, 14.372], [2.229, 2.672, 15.843], [0.168, 9.365, 17.94], [7.625, 9.17, 18.249], [6.237, 9.54, 16.238], [7.162, 7.238, 14.579], [9.117, 9.011, 15.7], [6.33, 6.507, 16.833], [5.636, 0.401, 14.273], [4.111, 9.191, 14.335], [7.444, 8.142, 16.22], [10.109, 0.432, 14.724], [8.487, 4.193, 15.552], [4.515, 2.291, 13.709], [3.015, 2.413, 17.412], [2.1, 2.452, 13.578], [5.344, 7.738, 13.145], [7.952, 2.564, 16.421], [7.196, 6.224, 19.215]]}, "structure_after_r2SCAN": {"cell_angstrom": [10.5, 10.5, 29.0], "elements": "O O O O O O Si Si Si O O O Si O Si Si Si Si O O O O O Si O O O Si O O Si O O O Si O O O Si O O Si O O O O O Si Si O Si O O O O O Si O O Si O Si O Si Si Si O O Si O O O O Hf Hf O Hf Hf O O Hf O O O Hf O O O O O O O Hf O Hf O O O O O Hf Hf O O O Hf Hf Hf O Hf O Hf O O O Hf O Hf O O O O O Hf O O O O O Hf O O Hf O Hf O O O Hf O O Hf Hf O O O Ta O O O O O O O O Ca O Ta Ca O O Ta Ca Ca Ta O", "tags": "1100110000001101000110000111010110110110110000010000101110000101010101111222211212222121212221212122212221121111211212122121111222121111111122121111111111111111111111", "positions_angstrom": [[2.056, 4.509, 12.636], [3.066, 5.658, 10.413], [2.245, 6.961, 5.838], [9.739, 0.756, 5.051], [10.358, 2.114, 13.261], [7.459, 10.08, 9.882], [4.377, 3.445, 6.619], [8.325, 4.834, 6.399], [2.793, 5.748, 6.766], [3.972, 4.904, 5.987], [1.731, 2.239, 8.689], [9.006, 8.667, 5.379], [7.886, 9.669, 11.444], [0.758, 1.549, 10.956], [6.05, 4.673, 8.627], [9.877, 1.755, 11.794], [5.438, 9.182, 6.455], [8.047, 7.608, 6.176], [8.058, 1.578, 6.822], [2.874, 0.279, 9.894], [3.871, 8.119, 10.091], [2.16, 9.079, 7.588], [0.265, 2.458, 6.628], [9.608, 6.411, 8.41], [4.755, 3.789, 8.179], [7.024, 4.007, 9.741], [3.567, 6.467, 12.848], [3.672, 9.627, 10.678], [3.973, 8.956, 5.78], [8.456, 8.105, 11.34], [6.451, 1.424, 6.699], [8.041, 5.37, 11.846], [5.77, 4.698, 13.932], [10.213, 9.863, 7.258], [9.074, 6.609, 11.445], [9.062, 2.928, 11.002], [1.187, 9.284, 5.18], [5.517, 6.062, 9.338], [5.438, 3.419, 12.955], [9.506, 5.06, 7.512], [9.504, 6.106, 9.96], [3.367, 5.139, 11.904], [5.422, 9.258, 8.098], [1.712, 4.614, 7.238], [3.032, 2.526, 6.505], [6.487, 8.022, 6.049], [5.645, 2.652, 5.987], [3.988, 6.626, 9.505], [9.346, 2.083, 5.961], [3.34, 6.514, 8.078], [2.411, 8.58, 6.052], [6.914, 4.845, 7.246], [6.789, 9.6, 12.618], [8.411, 7.38, 7.785], [0.596, 9.97, 9.476], [9.07, 0.276, 11.871], [1.43, 0.914, 9.655], [0.404, 7.352, 8.181], [8.251, 6.157, 5.462], [1.647, 2.975, 7.26], [6.047, 0.08, 5.896], [2.781, 9.455, 13.784], [5.942, 1.275, 8.232], [7.758, 3.867, 11.181], [10.173, 9.781, 5.637], [6.015, 10.387, 9.164], [8.738, 3.546, 5.478], [5.12, 10.33, 10.516], [0.667, 8.96, 8.202], [6.856, 3.043, 12.245], [3.032, 9.383, 12.135], [4.555, 4.085, 11.753], [9.967, 3.978, 20.188], [3.006, 4.184, 22.282], [10.003, 4.178, 22.288], [1.254, 0.042, 21.99], [1.259, 6.767, 23.383], [7.296, 5.056, 15.101], [4.773, 8.974, 18.2], [8.257, 5.293, 22.003], [1.336, 8.133, 19.57], [8.257, 0.044, 21.997], [6.508, 5.624, 23.814], [1.238, 2.764, 21.799], [4.755, 1.514, 23.383], [4.995, 6.256, 18.845], [3.004, 0.374, 23.8], [9.576, 6.718, 16.989], [6.503, 2.812, 23.768], [10.285, 6.762, 19.722], [3.014, 8.067, 23.746], [4.773, 8.016, 21.795], [1.25, 1.516, 23.382], [1.035, 5.914, 15.253], [4.764, 6.769, 23.383], [4.372, 3.997, 17.855], [10.01, 8.065, 23.76], [1.867, 6.905, 17.83], [3.01, 5.628, 23.806], [2.998, 2.814, 23.749], [6.509, 9.429, 22.279], [2.986, 5.336, 18.702], [10.006, 0.369, 23.808], [4.758, 0.044, 21.988], [6.514, 8.066, 23.758], [8.045, 2.346, 19.721], [8.466, 7.833, 19.778], [6.509, 4.178, 22.291], [10.124, 1.337, 16.482], [6.396, 10.237, 18.205], [6.683, 3.638, 16.46], [6.433, 4.828, 18.222], [6.5, 0.369, 23.806], [10.034, 9.27, 20.087], [7.853, 1.371, 14.913], [8.253, 1.515, 23.39], [6.478, 8.669, 20.05], [10.005, 9.428, 22.281], [1.886, 0.227, 14.106], [10.012, 5.622, 23.812], [4.763, 2.765, 21.802], [2.441, 1.696, 18.577], [4.761, 5.291, 21.998], [9.837, 0.044, 18.069], [5.167, 1.009, 17.143], [7.972, 1.149, 17.756], [2.788, 4.035, 20.176], [9.996, 2.812, 23.766], [8.251, 2.762, 21.805], [3.007, 9.433, 22.275], [1.152, 4.305, 18.224], [1.255, 5.29, 21.997], [9.815, 5.224, 18.496], [3.039, 9.212, 20.137], [1.174, 2.827, 19.693], [2.933, 6.787, 20.079], [8.541, 3.665, 18.065], [6.717, 0.866, 19.823], [0.777, 7.626, 16.269], [6.657, 3.811, 19.95], [1.253, 8.015, 21.797], [8.261, 6.769, 23.39], [1.483, 6.325, 13.462], [8.263, 8.014, 21.8], [10.339, 6.638, 12.434], [10.063, 1.462, 19.443], [4.585, 7.967, 19.726], [1.805, 8.196, 14.338], [2.898, 2.505, 15.835], [0.819, 9.199, 17.78], [8.293, 9.025, 18.104], [6.782, 9.294, 16.128], [7.612, 7.063, 14.454], [9.643, 8.814, 15.575], [6.945, 6.264, 16.721], [5.843, 0.396, 14.447], [4.263, 9.253, 14.364], [8.012, 7.921, 16.104], [10.072, 0.224, 14.352], [8.954, 4.004, 15.235], [4.687, 2.185, 13.595], [3.756, 2.232, 17.351], [2.2, 2.387, 13.693], [5.556, 7.75, 13.298], [8.502, 2.422, 16.224], [7.902, 6.063, 19.104]]}, "run_times": ["melt and quench of 2 cells with the learned potential PET-MAD, 64 runs (166 atoms): 2,098 to 5,606 s each on 4 vCPUs (AMD EPYC, Intel Xeon).", "r²SCAN relaxation, 128 runs (166 atoms): 123 to 838 s each on 16 vCPUs (AMD EPYC, Intel Xeon).", "HSE06 single point, 4 runs (166 atoms): 647 to 908 s each on 16 vCPUs (AMD EPYC, Intel Xeon)."]}